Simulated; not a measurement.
{"formula": "K3BiNp2Se6", "space_group": "C2/m", "property": "band gap", "method": {"name": "HSE06, without phonons or spin–orbit coupling", "program": "dft", "known_error": "We have no test on such magnets, and in our tests on four magnetic dioxides of actinides HSE06 missed the measured gap by 0.3 eV on average."}, "notes": ["Whether the gap is direct is judged in the zone of the magnetic cell, which is twice as large as the crystal's primitive cell and folds its bands.", "Spin–orbit coupling, which is left out, may narrow this gap.", "In our tests on 266 insulators with bismuth, it took 0.45 eV off the gap in the median, and up to 1.7.", "HSE06 with spin–orbit coupling isn't set up here for magnets.", "The remaining notes are on the crystal's structure and ground state.", "A partly filled 5f shell has several states in r²SCAN, and a calculation can end in one that is up to 0.1 eV per atom above the lowest, with another gap and another ranking of the magnetic orders.", "The ground state's moments on neptunium are the spins alone, without the orbital moments that spin–orbit coupling brings. The real moments on neptunium, and their order, may be quite different, or they may vanish.", "r²SCAN puts the filled 5f levels of neptunium too high and the empty ones too low, so the real gap may be much wider than r²SCAN's.", "The ground state's band edges weren't searched for again with spin–orbit coupling, so its gap with that may be too wide. The ground state's two gaps alone don't show whether spin–orbit coupling has inverted the bands.", "r²SCAN+rVV10 can choose the wrong magnetic order, or give one to a crystal that really has none."], "caution": "The crystal's structure or ground state is in some doubt; see the notes after the results.", "structure": {"cell": {"a": 7.474, "b": 12.863, "c": 7.944, "beta": 108.02}, "sites": [["K", "2a", 0, 0, 0], ["K", "4g", 0, 0.3354, 0], ["Bi", "2d", 0, 0.5, 0.5], ["Np", "4h", 0, 0.168, 0.5], ["Se", "4i", 0.2374, 0, 0.7127], ["Se", "8j", 0.2389, 0.3329, 0.7141]], "relaxed_in": "r²SCAN+rVV10", "starting_structure": "a calculated one from the Alexandria database"}, "values": {"band_gap_eV": 2.46, "gap_type": "indirect", "least_direct_gap_eV": 2.5, "band_gap_with_spin_orbit_eV": null}, "ground_state": {"method": "r²SCAN+rVV10", "program": "dft", "energy_above_hull_meV_per_atom": 0, "band_gap_eV": 1.47, "band_gap_with_spin_orbit_eV": 0.79, "magnetic_order": "antiferromagnetic", "kind_of_order_is_decided_in_this_method": false}, "notes_on_the_results": {"notes": ["The remaining notes are on the crystal's structure and ground state.", "A run with spin–orbit coupling can settle in several states, so it was started both afresh and from the saved density of a run without the coupling. The start from the density gives the values with the coupling, since it ended 184 meV per Np atom below the fresh start, which had a gap of 0.44 eV. These starts can't rule out a still lower state. Each run that read the density was on the DFT code, and its time includes a repeat of the run that saved it.", "Its orders lie further apart than couplings of spins could put them, mostly by their fillings of the 5f orbitals, so the order is in doubt."]}, "run_times": {"this_property": ["HSE06 single point with band energies, 2 runs (24 atoms, 12 k-points, bands at 9 k-points, spin-polarised): 22 to 42 min each on 32 vCPUs (Intel Xeon).", "PBEsol+U single point, 2 runs (24 atoms, 4 k-points, spin-polarised): 43 s to 11 min each on 4 vCPUs (Intel Xeon).", "PBEsol+U search for the lowest filling of the orbitals (24 atoms, 4 k-points, spin-polarised, light settings): 12 min on 4 vCPUs (Intel Xeon).", "Together these used 36 vCPU-hours."]}}